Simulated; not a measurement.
{"formula": "In2VCl2F2", "space_group": "C2/m", "property": "altermagnetism and spin splitting", "method": {"name": "r²SCAN+U+rVV10 (U = 1 eV on V)", "program": "dft", "known_error": "Its classing of a given order agreed with a second analysis for all 137 antiferromagnets in our tests, so it is as sure as the calculated order and structure."}, "notes": ["The remaining notes are on the crystal's structure and ground state.", "In our tests on five chlorides and bromides, the gap in r²SCAN with a U was up to 1.5 eV too narrow. We have tested no fluoride, whose gap may be several eV too narrow.", "r²SCAN+U+rVV10 can choose the wrong magnetic order, or give one to a crystal that really has none."], "structure": {"cell": {"a": 12.476, "b": 3.534, "c": 8.093, "beta": 123.74}, "sites": [["In", "4i", 0.1664, 0, 0.7277], ["V", "2a", 0, 0, 0], ["Cl", "4i", 0.4228, 0, 0.7413], ["F", "4i", 0.1801, 0, 0.0421]], "relaxed_in": "r²SCAN+U+rVV10 (U = 1 eV on V)", "starting_structure": "a calculated one from the Alexandria database"}, "values": {"is_altermagnet": false, "largest_spin_moment_within_a_sphere_μB": 2.2}, "ground_state": {"method": "r²SCAN+U+rVV10", "program": "dft", "energy_above_hull_meV_per_atom": 47, "magnetic_order": "antiferromagnetic"}, "notes_on_the_results": {"notes": ["In the calculated order, spins are opposed in all of the V–V pairs at 3.53 Å. The real crystal's pattern can be another.", "It isn't an altermagnet, since a translation takes one spin's atoms to the other's, which makes the two spins' bands the same at every k-point. None of the orders that were searched is one."]}}